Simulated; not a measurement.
{"formula": "LiY4Se5", "space_group": "I4/m", "property": "relaxed structure and formation energy", "method": {"name": "r²SCAN", "program": "dft", "known_error": "On compounds other than oxides and halides in our tests, it missed measured formation enthalpies by 0.06 eV per atom and volumes by 1.6% on average. Its competing phases and elements may have used any of our builds. Put on one zero, their energies agreed within 0.13 meV per atom in nine of ten, but about one magnetic run in fifty ended in another state."}, "notes": ["A learned potential took the relaxation's first steps, and DFT finished it. No distortion of lower symmetry was looked for, except any that an order of spins or orbitals brings, so the crystal may be unstable against one.", "The hull is built from a list of measured and predicted phases of these elements, in the same method. Most of those were relaxed by a learned potential and then loosely by DFT, which in a few left the potential's cell as it was.", "In our tests the cohesive energies of 22 transition metals missed by 0.4 eV per atom on average, and a compound carries its elements' errors in proportion.", "The states at the Fermi level are averaged over about 0.1 eV.", "A label such as Se1 counts that element's sites, in the structure's order."], "values": {"formation_energy_eV_per_atom": -2.01, "energy_above_hull_meV_per_atom": 1, "cohesive_energy_eV_per_atom": 5.08, "band_gap_eV": 0.0, "states_at_fermi_level_per_eV_per_atom": 0.32, "unenhanced_sommerfeld_coefficient_mJ_per_K2_per_mol_of_atoms": 0.74, "density_g_per_cm3": 5.37, "volume_Å3_per_atom": 23.44, "magnetic_order": "none", "dimensions_of_bonding": 3, "is_polar": false, "nearest_neighbours_Å": {"Li–Se": 2.79, "Y–Se": 2.84}, "neighbours": {"Li": "6 Se (4 at 2.79 and 2 at 2.86 Å) [LiSe₆ octahedron]", "Y": "6 Se at 2.84 to 2.94 Å [YSe₆ octahedron]", "Se1": "2 Li at 2.86 Å and 4 Y at 2.87 Å", "Se2": "1 Li at 2.79 Å and 5 Y at 2.84 to 2.94 Å"}, "lowest_mixture_of_other_formulas": [{"formula": "LiY5Se6", "space_group": "C2/m", "share_of_atoms": 0.6, "formation_energy_eV_per_atom": -2.012, "structure_is_from": "Alexandria"}, {"formula": "LiY3Se4", "space_group": "Pm-3m", "share_of_atoms": 0.4, "formation_energy_eV_per_atom": -2.009, "structure_is_from": "Alexandria"}], "energy_above_that_mixture_meV_per_atom": 1}, "structure": {"cell": {"a": 9.051, "c": 5.723}, "sites": [["Li", "2a", 0, 0, 0], ["Y", "8h", 0.1991, 0.3991, 0], ["Se", "2b", 0, 0, 0.5], ["Se", "8h", 0.0964, 0.7071, 0]], "relaxed_in": "r²SCAN", "before_relaxation": {"source": "a calculated one from the Alexandria database", "space_group": "I4/m", "cell": {"a": 9.082, "c": 5.738}, "sites": [["Li", "2a", 0, 0, 0], ["Y", "8h", 0.1998, 0.4004, 0], ["Se", "2b", 0, 0, 0.5], ["Se", "8h", 0.0958, 0.7087, 0]]}}, "notes_on_the_results": {"notes": ["Through its 6 Se, Li shares edges with 12 Y, and corners with 2 Li (Li–Se–Li 180°) and 4 Y. Through its 6 Se, Y shares edges with 3 Li and 9 Y, and corners with 1 Li and 5 Y (Y–Se–Y 177 to 180°).", "The formation energy is relative to bcc Li, hcp Y (ferromagnetic in r²SCAN, unlike the real metal; the moments lower that metal by about 40 meV per Y atom) and trigonal Se.", "An estimate puts this formula's other structure higher. It rests on a stored DFT result in the DFT code's r²SCAN+rVV10, shifted by a fit to the scale of the DFT code's r²SCAN. Only the shift depends on a structure that a learned potential relaxed. The nearest is in space group Immm, and is estimated to lie about 5 meV per atom higher.", "The relaxed crystal is itself among the listed phases, one from Alexandria.", "No lower state came from starting with parallel spins."]}, "run_times": {"relaxation_and_ground_state": ["The learned potential PET-MAD, first guess at the structure, which DFT may not use (10 atoms): 16 s on 4 vCPUs (AMD EPYC).", "r²SCAN single point, 5 runs (10 atoms): from 11 s (45 k-points, spin-polarised) to 30 s (384 k-points) on 4 vCPUs (Intel Xeon), summing to 98 s.", "r²SCAN relaxation (10 atoms, 160 k-points, 5 steps): 12 s on 16 vCPUs (Intel Xeon).", "r²SCAN single point with band energies (10 atoms, 180 k-points, bands at 125 k-points): 19 s on 16 vCPUs (Intel Xeon).", "Together these used 16 vCPU-minutes."]}}